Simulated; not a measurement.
{"formula": "InVO4", "space_group": "Cmcm", "property": "lattice thermal conductivity", "of": {"temperature_K": 600}, "method": {"name": "the phonons' Boltzmann equation with three-phonon, four-phonon and isotope scattering, and wave-like tunnelling between branches, on forces from r²SCAN", "program": "The DFT code, phono3py 4.13 and FourPhonon 1.3, with our own scripts for the force constants", "known_error": "In our test of r²SCAN near 300 K on 44 crystals that are bonded in three dimensions, it lay typically 13% above single crystals' measured values and 50% above polycrystals', and one in ten was off by a factor of 2."}, "notes": ["The conductivity is a mean over directions, for the perfect lattice as it is at 0 K, whether or not that survives to this temperature.", "The force constants were fitted to the forces in 118 randomly displaced supercells, with Born charges found by perturbation theory with r²SCAN.", "The strongest bonds set the cubic forces' share, which says little of a loosely held atom.", "The carriers' medians are weighted by the heat that each mode carries, and that of the free path needn't be the product of the other two. These medians follow whichever modes still carry the heat, so more scattering can raise them.", "Branches are counted from the lowest at each wavevector.", "The phonons' mesh has 630 wavevectors, and a listed mode's share of the heat is that of all its equivalent wavevectors together. The modes nearest Γ also stand for the longer waves that the mesh misses, so their shares, and those of the lowest frequencies, depend on the mesh.", "Tunnelling between branches is in the conductivity, and is left out of the shares of the heat and of the medians. Tunnelling isn't calculated again for any figure in grains, with one isotope or without four-phonon scattering.", "The grains' walls are taken to scatter every phonon.", "Wavevectors q are in the reciprocal axes of the conventional cell.", "The remaining notes are on the crystal's structure and ground state.", "In our tests on thirteen oxides of pentavalent V, the gap in r²SCAN was from 13% narrower than the measured one to 30% wider, and more often wider."], "structure": {"cell": {"a": 5.745, "b": 8.523, "c": 6.645}, "sites": [["In", "4a", 0, 0, 0], ["V", "4c", 0, 0.3599, 0.25], ["O", "8f", 0, 0.248, 0.0458], ["O", "8g", 0.2431, 0.9752, 0.25]], "relaxed_in": "r²SCAN", "starting_structure": "a measured one from the Crystallography Open Database"}, "values": {"conductivity_W_per_m_K": 5.5, "conductivity_by_axis_W_per_m_K": {"a": 6.9, "b": 4.3, "c": 5.3}, "isotopically_pure_conductivity_W_per_m_K": 5.5, "conductivity_in_100_nm_grains_W_per_m_K": 3.7, "lattice_thermal_diffusivity_mm2_per_s": 2.0, "isochoric_heat_capacity_MJ_per_m3_K": 2.77, "heat_carriers": {"median_free_path_nm": 33, "median_speed_km_per_s": 2.8, "median_lifetime_ps": 11, "percent_of_heat_capacity_that_carries_half_the_heat": 0.72}, "frequency_below_which_heat_is_carried_cm-1": {"50%": 56, "90%": 200}, "percent_of_heat_by_frequency_cm-1": {"0 to 50": 40, "50 to 100": 38, "100 to 150": 9, "150 to 200": 4, "200 to 250": 2, "250 to 300": 2, "300 to 350": 1, "350 to 400": 1, "over 400": 4}, "percent_of_heat_by_branch": {"1": 25, "2": 25, "3": 27, "4": 3, "5": 5, "6": 2, "7 to 36": 14}, "modes_that_carry_the_most_heat": [{"branch": 3, "at": "q = (1/9, 0, 0)", "equivalent_wavevectors": 2, "frequency_cm-1": 43, "speed_km_per_s": 6.4, "lifetime_ps": 43, "percent_of_heat": 4.4}, {"branch": 3, "at": "q = (1/9, 1/5, 0)", "equivalent_wavevectors": 4, "frequency_cm-1": 55, "speed_km_per_s": 5.7, "lifetime_ps": 19, "percent_of_heat": 3.0}, {"branch": 3, "at": "q = (0, 0, 1/7)", "equivalent_wavevectors": 2, "frequency_cm-1": 40, "speed_km_per_s": 5.4, "lifetime_ps": 34, "percent_of_heat": 2.8}, {"branch": 3, "at": "q = (0, 1/5, 0)", "equivalent_wavevectors": 2, "frequency_cm-1": 36, "speed_km_per_s": 4.6, "lifetime_ps": 41, "percent_of_heat": 2.8}, {"branch": 2, "at": "q = (1/9, 1/5, 1/7)", "equivalent_wavevectors": 8, "frequency_cm-1": 39, "speed_km_per_s": 3.1, "lifetime_ps": 30, "percent_of_heat": 2.5}, {"branch": 2, "at": "q = (1/9, 0, 1/7)", "equivalent_wavevectors": 4, "frequency_cm-1": 31, "speed_km_per_s": 3.1, "lifetime_ps": 50, "percent_of_heat": 2.3}, {"branch": 1, "at": "q = (1/9, 0, 0)", "equivalent_wavevectors": 2, "frequency_cm-1": 18, "speed_km_per_s": 2.7, "lifetime_ps": 120, "percent_of_heat": 2.3}, {"branch": 1, "at": "q = (1/9, 1/5, 0)", "equivalent_wavevectors": 4, "frequency_cm-1": 29, "speed_km_per_s": 2.8, "lifetime_ps": 49, "percent_of_heat": 2.0}], "heat_capacity_weighted_anharmonic_linewidth_percent_of_frequency": 3.4, "cubic_forces_at_classical_thermal_displacements_percent_of_harmonic": 20, "four_phonon_percent_of_heat_carrying_phonons_scattering": 13, "tunnelling_percent_of_conductivity": 6}, "ground_state": {"method": "r²SCAN", "program": "dft", "energy_above_hull_meV_per_atom": 0, "magnetic_order": "none"}, "notes_on_the_results": {"notes": ["The conductivity would be 15% higher without four-phonon scattering, and 1% higher in the relaxation-time approximation.", "Our own correction for the longest sound waves, which phono3py's mesh samples poorly, gives 14% of the conductivity.", "A separate calculation of its harmonic spectrum, by frozen waves, found no imaginary mode at its own wavevectors."]}, "run_times": {"this_property": ["Drawing of randomly displaced supercells: 2 s on 4 vCPUs (AMD EPYC).", "r²SCAN single point, 90 runs: from 12 s (36 atoms, 6 k-points) to 68 s (60 atoms, 4 k-points) on 4 vCPUs (AMD EPYC), summing to 46 min.", "r²SCAN single point, 32 runs (60 atoms): from 10 s (6 k-points) to 35 s (2×2×2 k-mesh) on 16 vCPUs, summing to 9.1 min.", "r²SCAN DFPT permittivity and Born charges with their ground state (12 atoms, 60 k-points): 39 s on 16 vCPUs (AMD EPYC).", "phono3py and FourPhonon, phonon Boltzmann transport with three-phonon scattering and randomly sampled four-phonon processes, after a fit of force constants to given forces (12 atoms, 630 three-phonon q-points): 3.1 min on 16 vCPUs (Intel Xeon).", "Together these used 6.5 vCPU-hours."]}}